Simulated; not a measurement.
{"title": "On bare anatase TiO₂(101), SnCl₄ converts the oxide: one Ti atom leaves with Cl ligands, and the rest of the reagent stays", "sort": "conversion", "process": "A model of a step in thermal atomic layer etching. Materials and reagents are varied systematically, so this pair needn't be a known or workable etch.", "surface": "bare anatase TiO₂(101). The reacting atom is one of the top Ti atoms, chosen for its low coordination. It starts with 5 O as neighbours.", "notation": "Each energy is that of its equation's right side less the left, so it's negative where energy is released. What isn't in square brackets is a gas.", "series": [{"series": "On oxides, SnCl₄ converts the oxide: a metal atom leaves with Cl ligands, and the rest of the reagent stays", "what_changes": "the surface", "here": "bare anatase TiO₂(101)"}, {"series": "On bare anatase TiO₂(101), a reagent converts the oxide: one Ti atom leaves with Cl ligands, and the rest of the reagent stays", "what_changes": "the reagent", "here": "SnCl₄"}, {"series": "On bare anatase TiO₂(101), MCl₄ converts the oxide: one Ti atom leaves with Cl ligands, and the rest of the reagent stays", "what_changes": "the central atom M", "here": "Sn"}], "method": {"slab": "The slab was cut from the bulk crystal, with 4 corrugated layers, of which the lowest is held. Its back is bare and relaxed. For this record DFT relaxed all but the 48 held atoms of the slab's 192 (Ti₆₄O₁₂₈), in a periodic cell of 12.73 by 12.73 Å at 107° (1.55 nm²) that is 32.5 Å high.", "dft": "Plane-wave PAW DFT in our DFT code, with a cutoff of 570 eV (around which the plane waves fade out), the Γ point alone, Gaussian smearing of 0.02 eV and a dipole correction. Each gas is one molecule in a box, at the same cutoff. Structures were converged on r²SCAN+rVV10's own forces, to 0.03 eV/Å unless a doubt says otherwise, by our optimiser, in which a learned potential only chooses the next point. Each energy is then a single point with a search for lower electronic states, magnetic ones included. The values in HSE06-D3(BJ), rev-vdW-DF2, RPBE and ωB97M-V are such single points on r²SCAN+rVV10's structures, and not those methods' own minima or saddles. RPBE has no dispersion term, so can put a state that dispersion binds, as it does a large adsorbed molecule, far too high.", "search": "Each changed surface was searched with the potential PET-MAD-S 1.6, learned from r²SCAN without spin, with D3(BJ) added, in 432 relaxations from random starts, short hot dynamics, ligands placed anew and hops of anions. Only forms in which every ligand is whole and bonded to some metal atom or the new centre, and no other metal atom has moved by over 1.6 Å, were counted. Those counts include a deeper search, from new starts and with more moves of anions, for the surface with 1 Sn in place of its Ti atom. Molecules' shapes and spins were searched with the learned potential OrbMol-v2. DFT relaxed the lowest one or few of each, and its own lowest is given. A lower form may exist."}, "known_errors": ["This sort of step hasn't been checked against measurements on surfaces.", "A search with twice the effort and another seed led DFT to a form of one of the changed surfaces over 0.1 eV lower in 11 of 46 repeated cases (by up to 1.33 eV). Those repeats were made without any deeper search. On halides, slabs with 1.5 to 2.1 times the atoms changed 12 cases' energies by 0.076 eV on average (2.1% of their mean size), and by at most 0.22. VASP, on the same structures and where it found the same total moments, changed 26 cases' energies by 0.035 eV on average (1.3% of their mean size), and by at most 0.18. A finer k-mesh changed 24 cases' energies by 0.007 eV on average (0.2% of their mean size), and by at most 0.08.", "With two or more ligands on the atom, one search alone can miss a far lower form. ", "Molecules and crystals passed our check of the changes between like cases, against measured or tabulated enthalpies, which include the vibrations that these energies lack. r²SCAN+rVV10's mean errors, with their shares of the enthalpies' mean size, were 0.17 eV (5%) for 19 sublimations of halides, 0.10 eV (9%) for 13 gaseous dimers and adducts, 0.31 eV (33%) for 9 gas reactions that each exchange two to four F for Cl (half of it from InF₃ alone) and 0.33 eV (35%) for 4 reactions that form gaseous acetylacetonates. In the first two groups its values mostly lie above the enthalpies. On r²SCAN+rVV10's structures the four shares were 4, 8, 50 and 52% in HSE06-D3(BJ); 11, 10, 39 and 46% in rev-vdW-DF2; 43, 42, 41 and 53% in RPBE; 4, 5, 35 and 24% in ωB97M-V.", "Energies are electronic ones, extrapolated to no smearing, with no zero-point, thermal or entropy terms and no spin–orbit coupling. They hold for this slab and coverage, and the slab's size wasn't varied for this case.", "These are differences between minima. No barrier was calculated, nor any decomposition of the ligands, and each gas is the one written molecule, though some would condense or form larger ones.", "A conversion counts from the free reagent and the bare surface, so it includes the binding of all that stays. The merely adsorbed reagent may lie far lower, so a negative value doesn't show that the oxide is etched."], "values": [{"quantity": "energy of the conversion", "definition": "[the starting surface] + SnCl₄ → [the surface with 1 Sn in place of its Ti atom] + TiCl₄", "eV": {"r²SCAN+rVV10": 1.57, "HSE06-D3(BJ)": 1.79, "rev-vdW-DF2": 1.66, "RPBE": 1.8, "ωB97M-V": 1.82}, "agreement": "The 4 methods with dispersion agree on the sign, and span 0.25 eV, or 16% of r²SCAN+rVV10's value. RPBE, without dispersion, has the same sign as r²SCAN+rVV10."}], "states": {"about": "All of these are r²SCAN+rVV10's, unless a key names another method. An atom's number is its place in the cell, and a bonded neighbour is any atom within about 1.3 times the sum of the covalent radii. A slab's gap and edges are those of the whole thin slab at its k-points, surface states and underside included, so they aren't the material's own. Where a molecule has no bound empty level, its LUMO is a state of its box. The dipole is the whole cell's, and is positive where its positive end is on top. Numbers differ from state to state. Positions are those of the reacting atom, its ligands and their bonded neighbours, or of the atoms around a vacancy, with the vacuum along +z.", "each": [{"state": "the starting surface", "formula": "Ti₆₄O₁₂₈", "bonded_neighbours_Å": {"Ti181": "O149 1.77, O189 1.82, O173 1.97, O175 1.97, O164 2.03"}, "bonds_that_tie_it_to_the_surface_Å": {"Ti181": [1.77, 1.82, 1.97, 1.97, 2.03]}, "bader_charges_e": {"Ti181": 2.29}, "gap_eV": {"r²SCAN+rVV10": 2.84, "HSE06-D3(BJ)": 3.98}, "band_edges_from_the_vacuum_eV": {"r²SCAN+rVV10": {"highest_filled": -7.83, "lowest_empty": -4.99}, "HSE06-D3(BJ)": {"highest_filled": -8.55, "lowest_empty": -4.58}}, "dipole_e_Å": 0.01, "positions_Å": "O149 4.03 8.75 16.42; O164 6.37 7.03 17.39; O173 4.08 6.37 18.14; O175 6.32 9.41 18.14; Ti181 4.79 8.19 17.92; O189 3.51 9.14 18.80"}, {"state": "SnCl₄", "formula": "SnCl₄", "bonded_neighbours_Å": {"Sn1": "Cl5 2.30, Cl4 2.30, Cl2 2.30, Cl3 2.30"}, "bader_charges_e": {"Sn1": 2.08, "Cl5": -0.52}}, {"state": "the surface with 1 Sn in place of its Ti atom", "formula": "SnTi₆₃O₁₂₈", "bonded_neighbours_Å": {"Sn192": "O188 1.97, O149 1.98, O164 2.02, O173 2.03, O175 2.03"}, "bonds_that_tie_it_to_the_surface_Å": {"Sn192": [1.97, 1.98, 2.02, 2.03, 2.03]}, "bader_charges_e": {"Sn192": 2.54}, "gap_eV": {"r²SCAN+rVV10": 2.85, "HSE06-D3(BJ)": 3.99}, "band_edges_from_the_vacuum_eV": {"r²SCAN+rVV10": {"highest_filled": -7.75, "lowest_empty": -4.91}, "HSE06-D3(BJ)": {"highest_filled": -8.48, "lowest_empty": -4.5}}, "dipole_e_Å": 0.06, "positions_Å": "O149 3.95 8.81 16.41; O164 6.38 7.02 17.45; O173 4.08 6.28 18.24; O175 6.41 9.44 18.24; O188 3.38 9.23 18.86; Sn192 4.83 8.16 18.06"}, {"state": "TiCl₄", "formula": "TiCl₄", "bonded_neighbours_Å": {"Ti1": "Cl3 2.17, Cl4 2.17, Cl5 2.17, Cl2 2.17"}, "bader_charges_e": {"Ti1": 2.03, "Cl2": -0.51, "Cl3": -0.51, "Cl4": -0.51, "Cl5": -0.51}, "homo_lumo_gap_eV": {"r²SCAN+rVV10": 4.08, "HSE06-D3(BJ)": 5.12}, "positions_Å": "Ti1 8.07 8.01 7.99; Cl2 9.58 6.68 7.18; Cl3 6.42 6.84 8.79; Cl4 8.94 9.21 9.58; Cl5 7.33 9.32 6.42"}]}, "run_times": ["r²SCAN+rVV10 relaxation in our DFT code, with the learned potential PET-MAD choosing the steps, 2 runs (192 atoms): 134 to 365 s each on 16 vCPUs (AMD EPYC, Intel Xeon).", "r²SCAN+rVV10 single point in our DFT code, with a search for lower electronic states, 2 runs (192 atoms): 296 to 372 s each on 16 vCPUs (AMD EPYC, AMD EPYC 9755).", "search for low forms with the learned potential PET-MAD and D3(BJ), 4 runs (192 to 195 atoms): 5,182 to 7,698 s each on 16 vCPUs (AMD EPYC).", "search for low forms with the learned potential PET-MAD and D3(BJ) (192 atoms): 4,160 s on 32 vCPUs (AMD EPYC).", "rev-vdW-DF2 single point in our DFT code, with a search for lower electronic states, 2 runs (192 atoms): 201 to 208 s each on 16 vCPUs (AMD EPYC, AMD EPYC 9755).", "RPBE single point in our DFT code, with a search for lower electronic states, 2 runs (192 atoms): 111 to 152 s each on 16 vCPUs (AMD EPYC 9755, Intel Xeon).", "HSE06-D3(BJ) single point in our DFT code, with a search for lower electronic states (192 atoms): 30 s on one H200.", "ωB97M-V single point in our DFT code, with a search for lower electronic states (192 atoms): 55 s on one H200.", "search for a molecule's low forms with the learned potential OrbMol-v2, 2 runs (5 atoms): 13 to 16 s each on 8 vCPUs (AMD EPYC).", "r²SCAN+rVV10 relaxation of a molecule in our DFT code, with the learned potential OrbMol-v2 choosing the steps, 2 runs (5 atoms): 15 to 20 s each on 16 vCPUs (AMD EPYC).", "r²SCAN+rVV10 single point of a molecule in our DFT code, with a search for lower electronic states, 2 runs (5 atoms): 30 to 44 s each on 8 vCPUs (AMD EPYC).", "rev-vdW-DF2 single point of a molecule in our DFT code, with a search for lower electronic states, 2 runs (5 atoms): 20 to 27 s each on 8 vCPUs (AMD EPYC).", "RPBE single point of a molecule in our DFT code, with a search for lower electronic states, 2 runs (5 atoms): 11 to 12 s each on 8 vCPUs (AMD EPYC).", "HSE06-D3(BJ) single point of a molecule in our DFT code, with a search for lower electronic states (5 atoms): 11 s on one H200.", "ωB97M-V single point of a molecule in our DFT code, with a search for lower electronic states, 2 runs (5 atoms): 11 to 16 s each on one H200.", "HSE06-D3(BJ) single point in our DFT code, with a search for lower electronic states (192 atoms): 34 s on one H100.", "ωB97M-V single point in our DFT code, with a search for lower electronic states (192 atoms): 75 s on one H100.", "HSE06-D3(BJ) single point of a molecule in our DFT code, with a search for lower electronic states (5 atoms): 10 s on one H100."]}